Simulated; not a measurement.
{"formula": "Li3TbY2Se6", "space_group": "C2/m", "property": "refractive index and optical absorption", "method": {"name": "r²SCAN by independent particles, moved to HSE06's gap, without excitons, local fields, phonons or spin–orbit coupling", "program": "our DFT code", "known_error": "We have no test with 4f electrons held in the core, and in our tests on 54 other crystals with direct gaps over 1.2 eV, it missed the refractive index measured below the gap by 3% on average."}, "notes": ["The 4f electrons of Tb are held in the core, so every transition from or to them is missing, and the real crystal can absorb light below these onsets.", "The onsets share the error of HSE06's gap. In our tests on six semiconductors with 4f electrons in the core, HSE06's gap was narrower than the measured one, mostly an edge of absorption, by 0.35 eV on average and by up to 0.6.", "Coordinates of k are in the reciprocal axes of the conventional cell.", "The remaining notes are on the crystal's structure and ground state.", "Tb is calculated as trivalent, with its 4f electrons held in the core, so their moment and levels are left out. Its PAW file is pslibrary's, regenerated with an added f projector that was set by agreement with VASP.", "The gap in r²SCAN is typically 20 to 30% too narrow, by our tests."], "caution": "Some of these results are doubtful; see the notes after them.", "values": {"refractive_index_at_long_wavelengths": 2.46, "electronic_permittivity": 6.04, "refractive_index_at_589_nm": 2.63, "refractive_index_at_589_nm_by_polarisation": {"perpendicular to the ab plane": 2.53, "along a": 2.67, "along b": 2.67}, "birefringence_at_long_wavelengths": 0.1, "birefringence_at_589_nm": 0.136, "abbe_number": null, "onset_of_direct_absorption_at_1_per_μm_eV": 3.51, "onset_above_band_gap_eV": 1.14, "onset_of_direct_absorption_at_10_per_μm_eV": 3.56, "direct_absorption_at_589_nm_per_μm": 0, "efficiency_of_an_ideal_solar_cell_0.5_μm_thick_by_direct_absorption_percent": 0.8}, "structure": {"cell": {"a": 7.043, "b": 12.2, "c": 6.905, "beta": 109.88}, "sites": [["Li", "2a", 0, 0, 0], ["Li", "4g", 0, 0.333, 0], ["Tb", "2d", 0, 0.5, 0.5], ["Y", "4h", 0, 0.1667, 0.5], ["Se", "4i", 0.2499, 0, 0.752], ["Se", "8j", 0.249, 0.167, 0.2482]], "relaxed_in": "r²SCAN", "starting_structure": "a calculated one from the Alexandria database"}, "ground_state": {"method": "r²SCAN", "program": "our DFT code", "energy_above_hull_meV_per_atom": 0, "magnetic_order_without_4f_moments": "none"}, "notes_on_the_results": {"notes": ["Every transition is moved up by 0.44 eV, which makes the least direct gap 2.96 eV, as in HSE06. The band gap in HSE06 is 2.37 eV, and without phonons nothing is absorbed between the two.", "The transition across r²SCAN's least direct gap, at a point near k = (0.01, 0.74, 0), is forbidden or nearly so: its Kane energy 2|p|²/m is under 0.01 eV. The first transition at that point whose mean Kane energy is 1 eV or more lies 0.66 eV higher.", "Direct absorption that is under 1 per μm, but can still matter in a thick piece, begins at the least direct gap of 2.96 eV.", "The polarisations' onsets lie close together: their spread, from where one reaches 1 per μm to where all do, is 0.02 eV.", "Up to 10 eV, the mean ε₂, smoothed by 0.1 eV, has peaks of 12 at 4.0 eV and 11 at 6.2 eV.", "The mean index rises by 0.1497 from 656 to 486 nm, for an Abbe number of 10.9, which doesn't count, since with phonons the crystal would absorb some of that light across its indirect gap.", "Sunlight (AM1.5G) offers 7.9 mA/cm² above the band gap of 2.37 eV, of which a film 500 nm thick on a mirror, with no reflection at its front, absorbs 0.5 by direct transitions. With only the radiative loss of a perfect absorber with that gap, a film's efficiency would be 0.8%. With so indirect a gap a real film also absorbs with a phonon's help, as silicon does, and could be far more efficient."]}, "run_times": {"this_property": ["Our DFT code, HSE06 single point with band energies (12 atoms, 36 k-points, bands at 2 k-points): 68 s on 16 vCPUs (Intel Xeon).", "Our DFT code, r²SCAN single point with independent-particle optics (12 atoms, 4×4×4 k-mesh, 136 bands, k·p interpolation between the k-points): 3.0 min on 4 vCPUs (Intel Xeon).", "Our DFT code, r²SCAN single point with independent-particle optics (12 atoms, 4×4×4 k-mesh, 1 k-point for the optics, 39 empty bands): 49 s on 4 vCPUs (Intel Xeon).", "Together these used 33 vCPU-minutes."]}}